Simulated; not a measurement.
{"formula": "Nb2SnC", "space_group": "P6_3/mmc", "property": "optical response and colour of a metal", "method": {"name": "r²SCAN", "program": "dft", "known_error": "In our tests on 21 metals, its reflectance near 633 nm missed the measured one by 4 percentage points in the median, but by 19 to 28 in copper, TiN and AuAl₂, and in an earlier test by 38 in VN."}, "notes": ["The spectrum is that of independent particles, without local fields or spin–orbit coupling. The free electrons' damping isn't calculated, but taken as 0.1 eV. The transitions between bands are smeared by 0.1 eV, and their lifetimes, which would smooth peaks and dips, are left out.", "A reflectance is a flat surface's at normal incidence, and the colour is that of its mirror reflection in daylight. They and ε are means over polarisations. The film is free-standing and has that mean ε, and the sunlight is AM1.5G. The sphere is far smaller than the wavelength, and a value for a range is a mean over photon energy. The dip is the lowest clear local minimum from 390 to 750 nm, and its place is only rough.", "The lowest plasmon is taken as the first energy at which ε₁ rises through zero with an ε₂ under 2, or under 5 if that zero is sharp. The strongest peak of energy loss can lie far higher. Over 8 eV ε₁ often grazes zero, so the plasmon can be many eV wide, and another zero could have counted. Its energy hasn't been tested against measurement."], "values": {"unscreened_plasma_energy_of_free_electrons_eV": 5.5, "least_unscreened_plasma_energy_over_polarisations_eV": 4.25, "polarisation_of_plasmon_and_onset": "across c", "lowest_plasmon_eV": 18.49, "interband_onset_eV": null, "reflectance_percent": {"450 nm": 47, "550 nm": 44, "633 nm": 51, "650 nm": 53}, "permittivity_at_633_nm": {"ε1": -2.9, "ε2": 16}, "dip_in_reflectance": {"wavelength_nm": 530, "reflectance_percent": 44}, "interband_ε2": {"0.5 eV": 36, "0.75 eV": 49, "1 eV": 38, "1.25 eV": 30, "1.5 eV": 23, "2 eV": 15, "3 eV": 17, "5 eV": 13}, "plasmonic_quality_−ε1/ε2_at_633_nm": 0.18, "colour_CIELAB": {"L*": 73, "a*": 4, "b*": -1, "C*": 5}, "sunlight_absorbed_by_an_opaque_piece_percent": 40, "daylight_through_a_10_nm_film_percent": 31, "width_of_hyperbolic_range_eV": 0.0, "absorption_of_a_small_sphere_in_water_um2_per_um3": {"400 to 700 nm": 15, "700 to 1350 nm": 5.1}, "mean_interband_ε2_from_800_to_2500_nm": 36}, "structure": {"cell": {"a": 3.269, "c": 13.765}, "sites": [["Nb", "4f", "1/3", "2/3", 0.5823], ["Sn", "2c", "1/3", "2/3", 0.25], ["C", "2a", 0, 0, 0]], "relaxed_in": "r²SCAN", "starting_structure": "a calculated one from the Materials Project"}, "ground_state": {"method": "r²SCAN", "program": "dft", "energy_above_hull_meV_per_atom": 0, "magnetic_order": "none"}, "notes_on_the_results": {"notes": ["The free electrons' plasma energy is 5.50 eV (6.0 across c and 4.2 along c). The plasmon is given for light polarised across c, where the crystal conducts best. That polarisation's ε₁ first rises through zero at 2.01 eV, but with an ε₂ of 10 that is too damped to count as a plasmon. The lowest zero that is sharp, or has little loss, is the plasmon at 18.49 eV.", "Up to 8 eV, the mean ε₂ of the transitions between bands has local peaks of 55 at 0.8 eV and 17 at 3.0 eV. For light polarised across c, the ε₂ of the transitions between bands is already over 1 at 0.3 eV, the lowest energy that is looked at, so no onset is given. A clear window, in which it stays under 1 just above the plasmon, is looked for only where the plasmon lies under 5 eV.", "At 633 nm, by axis, ε is −1.1 + 10i across c and −6.3 + 28i along c. Depending on the polarisation, it reflects 45% across c and 63% along c, a contrast of 18 points.", "Between 0.5 and 5 eV, a small sphere of it in water absorbs with its most prominent peak at 1.94 eV, where its cross-section for each volume is 16 μm² per μm³ and ε is −1.6 + 10i for the polarisation that absorbs most. By 5 eV that cross-section has risen further, to 36. The sphere's plasmon needs ε₁ near −3.5 and a small ε₂.", "From 4.62 eV to 5.43 eV, ε₁ is negative for one polarisation and positive for another, and that is the widest of several such stretches. But to count as hyperbolic it has to be larger in size than ε₂ in both, and no such range is 0.05 eV wide. Within that stretch it comes nearest at 5.28 eV, where ε is −1.5 + 13i across c and 1.6 + 15i along c."]}, "run_times": {"this_property": ["r²SCAN single point with independent-particle optics (8 atoms, 676 k-points, 59 empty bands): 5.3 min on 4 vCPUs (AMD EPYC)."]}}